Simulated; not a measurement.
{"formula": "NaSnVO5", "space_group": "C2/c", "property": "effective masses", "method": {"name": "r²SCAN without spin–orbit coupling or phonons, as the bare bands' conductivity masses, averaged over each edge's carriers at 300 K", "program": "The DFT code and BoltzTraP2 26.3.1", "known_error": "We have no test on bands as narrow as its holes', whose masses depend strongly on the functional, and whose real carriers often hop as small polarons, while in our tests the electrons' masses of 12 semiconductors were 8% off HSE06's."}, "notes": ["A carrier's mass is the harmonic mean over directions.", "The distance to the next band is the least at one k-point, among the states within 0.1 eV of the edge.", "Coordinates of k are in the reciprocal axes of the conventional cell.", "The remaining notes are on the crystal's structure and ground state.", "In a chromate or an alkali metal's vanadate, the gap in r²SCAN can be too wide, as four were by 15 to 23% in our tests."], "values": {"electron_mass_mₑ": 1.2, "electron_masses_by_direction_mₑ": {"at 6° from c": 0.95, "along b": 1.2, "at 6° from the normal to the bc plane": 1.9}, "electron_density_of_states_mass_mₑ": 1.3, "effective_density_of_conduction_states_at_300_K_per_cm3": 3.6e+19, "conduction_bottom_at": "zone-boundary point k = (0, 1, 0)", "distance_to_the_next_conduction_band_eV": 0.75, "hole_mass_mₑ": 6.4, "hole_masses_by_direction_mₑ": {"along c": 2.7, "along b": 16, "normal to the bc plane": 30}, "hole_density_of_states_mass_mₑ": 7.5, "effective_density_of_valence_states_at_300_K_per_cm3": 5.1e+20, "valence_top_at": "zone-boundary point k = (0, 1, 0)", "distance_to_the_next_valence_band_eV": 0.32}, "structure": {"cell": {"a": 6.953, "b": 9.09, "c": 7.266, "beta": 113.26}, "sites": [["Na", "4e", 0, 0.3285, 0.25], ["Sn", "4a", 0, 0, 0], ["V", "4e", 0, 0.677, 0.25], ["O", "4e", 0, 0.0811, 0.25], ["O", "8f", 0.103, 0.2108, 0.6227], ["O", "8f", 0.1857, 0.4361, 0.9133]], "relaxed_in": "r²SCAN", "starting_structure": "a calculated one from the Alexandria database"}, "ground_state": {"method": "r²SCAN", "program": "dft", "energy_above_hull_meV_per_atom": 21, "magnetic_order": "none"}, "run_times": {"this_property": ["r²SCAN single point with band energies, 5 runs (16 atoms, 45 k-points): from 9 s (bands at 88 k-points) to 24 s (bands at 184 k-points) on 16 vCPUs (Intel Xeon), summing to 92 s.", "BoltzTraP2, band interpolation and Boltzmann transport (16 atoms, 4 bands, 518 irreducible k-points): 7 s on 4 vCPUs (Intel Xeon).", "Together these used 25 vCPU-minutes."]}}